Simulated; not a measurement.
{"formula": "RuAs2", "space_group": "Pnnm", "property": "shifts of the vibrations at Γ with pressure", "method": {"name": "harmonic modes at Γ, from force constants by perturbation theory in r²SCAN, in cells with 2% less and more volume, with the shape and atoms relaxed", "program": "The DFT code, with our own scripts for the modes and their slopes", "known_error": "In our tests on 14 insulators without moments, half of 62 measured slopes, all under 10 cm⁻¹ per GPa, were met within 0.4, and nine in ten within 1.1."}, "notes": ["A Grüneisen parameter is −d ln ν/d ln V, and a slope is that times the frequency over the bulk modulus, both at zero pressure and 0 K.", "In our tests, two codes' Grüneisen parameters differed by up to 0.15 for lines above 170 cm⁻¹, and mostly by up to 0.4 for those from 90 to 150, and none under 90 was compared. For a line near 90 cm⁻¹ that pressure softens fast, they were −5.9 and −4.4.", "Polar modes are taken at their transverse frequencies."], "values": {"highest_mode_slope_cm-1_per_GPa": 2.5, "highest_mode_gruneisen_parameter": 1.34, "least_gruneisen_parameter_of_modes_from_50_cm-1": 0.46, "modes": [{"frequency_cm-1": 134, "symmetry": "Au", "allowed_in": "neither Raman nor infrared", "gruneisen_parameter": 0.9, "slope_cm-1_per_GPa": 0.8, "kinetic_energy_and_motion": "As 95%"}, {"frequency_cm-1": 150, "symmetry": "B2g", "allowed_in": "Raman", "gruneisen_parameter": 1.1, "slope_cm-1_per_GPa": 1.0, "kinetic_energy_and_motion": "As 100%"}, {"frequency_cm-1": 155, "symmetry": "B2u", "allowed_in": "infrared", "gruneisen_parameter": 0.8, "slope_cm-1_per_GPa": 0.8, "kinetic_energy_and_motion": "As 78%, Ru 22%"}, {"frequency_cm-1": 158, "symmetry": "B3g", "allowed_in": "Raman", "gruneisen_parameter": 1.0, "slope_cm-1_per_GPa": 1.0, "kinetic_energy_and_motion": "As 100%"}, {"frequency_cm-1": 178, "symmetry": "B3u", "allowed_in": "infrared", "gruneisen_parameter": 0.46, "slope_cm-1_per_GPa": 0.5, "kinetic_energy_and_motion": "As 78%, Ru 22%"}, {"frequency_cm-1": 185, "symmetry": "Au", "allowed_in": "neither Raman nor infrared", "gruneisen_parameter": 1.68, "slope_cm-1_per_GPa": 1.9, "kinetic_energy_and_motion": "Ru 95%"}, {"frequency_cm-1": 203, "symmetry": "B1u", "allowed_in": "infrared", "gruneisen_parameter": 1.58, "slope_cm-1_per_GPa": 2.0, "kinetic_energy_and_motion": "Ru 60%, As 40%; stretches Ru–As"}, {"frequency_cm-1": 217, "symmetry": "B2u", "allowed_in": "infrared", "gruneisen_parameter": 1.85, "slope_cm-1_per_GPa": 2.5, "kinetic_energy_and_motion": "Ru 80%, As 20%; stretches Ru–As"}, {"frequency_cm-1": 218, "symmetry": "B3u", "allowed_in": "infrared", "gruneisen_parameter": 2.23, "slope_cm-1_per_GPa": 3.0, "kinetic_energy_and_motion": "Ru 87%; stretches Ru–As"}, {"frequency_cm-1": 248, "symmetry": "Ag", "allowed_in": "Raman", "gruneisen_parameter": 1.57, "slope_cm-1_per_GPa": 2.4, "kinetic_energy_and_motion": "As 100%; stretches As–As"}, {"frequency_cm-1": 255, "symmetry": "Ag", "allowed_in": "Raman", "gruneisen_parameter": 1.44, "slope_cm-1_per_GPa": 2.3, "kinetic_energy_and_motion": "As 100%; stretches Ru–As"}, {"frequency_cm-1": 263, "symmetry": "B3u", "allowed_in": "infrared", "gruneisen_parameter": 2.15, "slope_cm-1_per_GPa": 3.5, "kinetic_energy_and_motion": "Ru 51%, As 49%; stretches Ru–As"}, {"frequency_cm-1": 278, "symmetry": "B1g", "allowed_in": "Raman", "gruneisen_parameter": 1.54, "slope_cm-1_per_GPa": 2.7, "kinetic_energy_and_motion": "As 100%; stretches As–As"}, {"frequency_cm-1": 280, "symmetry": "B2u", "allowed_in": "infrared", "gruneisen_parameter": 2.02, "slope_cm-1_per_GPa": 3.5, "kinetic_energy_and_motion": "Ru 58%, As 42%; stretches Ru–As"}, {"frequency_cm-1": 302, "symmetry": "B1g", "allowed_in": "Raman", "gruneisen_parameter": 1.34, "slope_cm-1_per_GPa": 2.5, "kinetic_energy_and_motion": "As 100%; stretches Ru–As"}], "bulk_modulus_GPa": 161, "percent_change_of_axes_for_1_percent_of_volume": {"a": 0.24, "b": 0.29, "c": 0.46}}, "structure": {"cell": {"a": 5.435, "b": 6.202, "c": 3.001}, "sites": [["Ru", "2a", 0, 0, 0], ["As", "4g", 0.1708, 0.3668, 0]], "relaxed_in": "r²SCAN", "starting_structure": "a measured one from the Crystallography Open Database"}, "ground_state": {"method": "r²SCAN", "program": "dft", "energy_above_hull_meV_per_atom": 0, "magnetic_order": "none"}, "notes_on_the_results": {"notes": ["A separate calculation of its harmonic spectrum, by frozen waves, found no imaginary mode at its own wavevectors.", "The remaining notes are on the crystal's structure and ground state.", "At its size, the gap in r²SCAN is typically 20 to 40% too narrow, by our tests, and can be under half the real one."]}, "run_times": {"this_property": ["r²SCAN relaxation in a fixed cell, 6 runs (6 atoms, 360 k-points): from 11 s (1 step) to 21 s (4 steps) on 4 vCPUs (AMD EPYC), summing to 94 s.", "r²SCAN DFPT Γ-point phonons with their ground state, 3 runs (6 atoms, 224 k-points): 19 to 21 s each on 16 vCPUs (AMD EPYC), summing to 60 s.", "Together these used 22 vCPU-minutes."]}}